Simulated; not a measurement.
{"formula": "In7GeIrO8", "space_group": "F-43m", "property": "point defect", "of": {"defect": "Ir vacancy"}, "method": {"name": "HSE06 supercell at one k-point, with the atoms held where r²SCAN left them after a search in PBEsol, and corrected for its size", "program": "VASP 6.6.1, with our DFT code for the band gap and the permittivities, and pydefect 0.10.1 for the correction", "known_error": "This sort of defect wasn't checked systematically, but donors' levels deeper than 0.1 eV were 0.3 eV from measured ones on average, and anion vacancies' 0.5 eV."}, "notes": ["The remaining notes are on the crystal's structure and ground state.", "The gap of an oxide of Zn, Cd, In or tetravalent Sn in r²SCAN is often half the real one."], "caution": "Some of these results are doubtful; see the notes after them.", "values": {"host_band_gap_eV": 1.38, "stable_charges": [2, 1, 0], "transition_levels": [{"charges": "+2/+1", "above_valence_band_eV": 0.04, "below_conduction_band_eV": 1.35}, {"charges": "+1/0", "above_valence_band_eV": 1.38, "below_conduction_band_eV": 0.0, "kind": "shallow donor"}]}, "structure": {"cell": {"a": 10.162}, "sites": [["In", "4a", 0, 0, 0], ["In", "24g", 0.5007, 0.25, 0.25], ["Ge", "4b", 0.5, 0.5, 0.5], ["Ir", "4c", 0.25, 0.25, 0.25], ["O", "16e", 0.6011, 0.6011, 0.6011], ["O", "16e", 0.8796, 0.8796, 0.8796]], "relaxed_in": "r²SCAN", "starting_structure": "a calculated one from the Materials Project"}, "ground_state": {"method": "r²SCAN", "program": "our DFT code", "energy_above_hull_meV_per_atom": 0, "magnetic_order": "none"}, "notes_on_the_results": {"notes": ["Charges from +3 to −1 were calculated, in a supercell of 68 atoms whose images lie 10.2 Å apart. There, at one mean-value k-point, away from Γ, VASP relaxed 13 defect structures with PBEsol, and then, with r²SCAN, the best at each charge that the defect held. A relaxation stops, often at its first step in the second functional, once it is predicted to gain under 4 meV more in the first or 8 meV in the second, and that gain is counted. One that runs out of steps may have up to 50 meV left. The size correction (after Kumagai and Oba) uses a static permittivity of 16.5.", "VASP then ran HSE06 on three of the defect's structures and on the perfect cell, with the atoms held. Those are the states that were stable in r²SCAN or might become so, and the hybrid hasn't tested any other charge. The valence-band top is the perfect cell's highest level, moved by r²SCAN's step from its k-point to the true top, and the gap of 1.4 eV is HSE06's by our DFT code. These values leave out spin–orbit coupling, which narrows the ground state's gap by 0.10 eV.", "As the Fermi level rises through the gap, the defect's charge goes from +2 to +1, then 0. (+2/+1) lies 0.04 eV above the valence-band top and 1.35 eV below the conduction-band bottom. (+1/0) is shallow: no deeper state of its electron was found, and a hydrogen-like model with a calculated band mass of 0.14 free-electron masses binds it by under 0.01 eV. No negative state was found to be stable in the gap.", "Counting from the valence-band top, the study from r²SCAN's energies, in the same gap, has (+2/+1) at 0.11 eV; (+1/0) shallow, under 0.01 eV from the conduction-band bottom by a hydrogen-like model.", "At a charge of +1, its 6 nearest In (at first 2.55 Å away) move about 0.15 Å inwards. At a charge of +2, with one unpaired electron, its 6 nearest In (at first 2.55 Å away) move about 0.1 Å inwards.", "In HSE06 some of the charge is in a band at a charge of 0, so that state is left out.", "This method can miss carriers that trap themselves on low-spin Co in its oxides, so it may miss one on Ir here, and a shallow level may in truth be deep. That near the valence-band top, and at so high a charge, (+2/+1) may not lie in the gap at all, given the error of the correction for the cell's size.", "These further numbers aren't settled. A state at a charge of 0 isn't counted, since some of the charge is in a band. If it is counted, then by HSE06's own states, at +2, +1 and 0, (+1/0) lies 0.79 eV inside the conduction band. The energy of so spread an electron depends on the cell. At its one k-point, the perfect crystal's lowest empty level lies 0.96 eV above the conduction-band bottom, and the electron gains up to 0.12 eV by exchange with itself.", "A shallow level's depth isn't the hybrid's own, since the model takes its mass and permittivity from the study in r²SCAN. In the study in r²SCAN, the last hole at a charge of +2 is bound hardly more deeply, if at all, than one that traps itself in the perfect crystal, which gains perhaps 0.26 eV with its self-interaction avoided. So it may belong or pass to the host, and that charge may not be stable."]}, "run_times": {"this_property": ["Our DFT code, HSE06 single point (17 atoms, 4×4×4 k-mesh): 34 s on 16 vCPUs (AMD EPYC).", "Our DFT code, r²SCAN single point with band energies (17 atoms, 4×4×4 k-mesh, bands at 4 k-points): 11 s on 4 vCPUs (AMD EPYC).", "Our DFT code, r²SCAN DFPT Γ-point phonons, permittivity and Born charges with their ground state (17 atoms, 5×5×5 k-mesh, further k-points of its own for the field's response): 2.2 min on 16 vCPUs (AMD EPYC).", "pydefect, finite-size charge corrections, 17 runs: 2 to 5 s each on 4 vCPUs (AMD EPYC), summing to 45 s.", "Its runs, timed or not, include those on the perfect crystal, and the semilocal search for the defect's structures."]}}